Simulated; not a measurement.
{"formula": "InGaIrO6", "space_group": "P-31c", "property": "phonon spectrum", "method": {"name": "harmonic phonons by finite displacements in r²SCAN", "program": "The DFT code for the forces and phonopy 4.13 for the interpolation, with our own scripts for the force constants and sums", "known_error": "In our tests of r²SCAN on magnetic insulators, mostly with a U, the highest optical frequency at Γ, without any longitudinal shift, was typically 1% from the measured one and at worst 35% (17 crystals), and the entropy, which lacks the spins' part, up to 22% too low (4)."}, "notes": ["The force constants are from frozen waves at 6 distinct wavevectors, on a superlattice that is at least 10 Å across.", "Its magnetic state has less symmetry than its space group, as has any distortion that comes with it, which can split modes, and where it makes two kinds of one named point, the softer is listed.", "The LO–TO splitting is from Born charges and ε∞ found by perturbation theory with PBEsol+U, on the crystal as relaxed in PBEsol+U, with a U of 2.5 eV on Ir, so the longitudinal modes and the highest frequency are less sure than the rest.", "The sums over the modes are given whether or not the crystal survives to each temperature, and leave out anharmonicity, thermal expansion and the spins' part.", "An instability between the calculated wavevectors could be missed, as could a weak one to a uniform strain.", "The Debye temperature is that of a Debye spectrum with the same mean frequency, and can lie far from the usual one, which rests on the sound waves.", "The dispersion's lines are in the reciprocal axes of the conventional cell, and run from Γ up to the wave that doubles the primitive cell. A point with * is interpolated, which is least sure for the lowest branches, and can make a real mode imaginary. At ζ = 0 the longitudinal modes have their shift for that direction. The moments make some equivalent directions unlike. Each line is only one of those, and its indices don't say which.", "The values leave out spin–orbit coupling.", "The remaining notes are on the crystal's structure and ground state.", "The magnetic orders were compared without spin–orbit coupling, which is strong on Ir, and can change which is lowest.", "r²SCAN can choose the wrong magnetic order, or give one to a crystal that really has none."], "caution": "The crystal's structure or ground state is in some doubt; see the notes after the results.", "values": {"has_imaginary_modes": false, "highest_frequency_cm-1": 736, "optical_frequencies_at_gamma_cm-1": [95, 95, 116, 130, 135, 135, 142, 142, 178, 178, 185, 221, 223, 247, 249, 283, 285, 295, 298, 306, 320, 326, 329, 334, 339, 364, 394, 441, 441, 442, 445, 488, 494, 494, 500, 514, 520, 579, 584, 594, 598, 601, 607, 613, 614, 617, 650, 652, 712, 722, 736], "frequencies_at_zone_boundary_cm-1": {"A": [57, 57, 57, 57, 87, 87, 129, 129, 162, 162, 163, 163, 191, 191, 235, 235, 236, 236, 288, 288, 290, 290, 314, 314, 330, 330, 335, 335, 382, 382, 440, 440, 442, 442, 497, 497, 504, 504, 511, 511, 586, 586, 592, 592, 597, 597, 638, 638, 641, 641, 696, 696, 732, 732], "M": [72, 94, 98, 112, 113, 119, 130, 133, 138, 143, 145, 169, 181, 196, 227, 236, 242, 243, 271, 276, 278, 279, 289, 313, 326, 333, 335, 360, 386, 393, 436, 448, 451, 454, 480, 497, 508, 519, 529, 539, 570, 594, 596, 602, 602, 615, 620, 636, 649, 652, 676, 701, 707, 710], "L": [90, 90, 97, 97, 115, 115, 133, 133, 140, 140, 161, 161, 184, 184, 228, 228, 244, 244, 274, 274, 284, 284, 297, 297, 329, 329, 348, 348, 388, 388, 442, 442, 450, 450, 490, 490, 514, 514, 534, 534, 582, 582, 604, 604, 607, 607, 628, 628, 643, 643, 691, 691, 710, 710]}, "dispersion_cm-1": {"(ζ, 0, 0)": {"ζ = 0": [0, 0, 0, 95, 95, 116, 130, 135, 138, 142, 142, 178, 181, 185, 222, 226, 247, 249, 285, 295, 295, 298, 306, 324, 329, 334, 335, 339, 364, 394, 441, 441, 443, 450, 488, 493, 498, 514, 520, 550, 579, 584, 594, 598, 601, 607, 613, 614, 617, 652, 665, 712, 722, 736], "ζ = 1/4*": [61, 64, 91, 100, 106, 118, 120, 135, 140, 141, 157, 159, 171, 187, 223, 230, 246, 249, 280, 283, 292, 293, 295, 319, 330, 334, 341, 348, 378, 389, 438, 448, 450, 452, 477, 486, 515, 520, 525, 548, 574, 586, 595, 598, 604, 605, 612, 637, 640, 646, 670, 707, 711, 732], "ζ = 1/2": [73, 95, 98, 111, 113, 119, 130, 132, 138, 143, 145, 168, 181, 195, 226, 235, 242, 243, 272, 277, 278, 280, 289, 314, 322, 337, 338, 357, 386, 393, 436, 449, 452, 457, 479, 496, 511, 520, 531, 540, 564, 595, 597, 603, 604, 615, 617, 636, 648, 654, 686, 701, 712, 713]}, "(ζ, ζ, 0)": {"ζ = 0": [0, 0, 0, 95, 95, 116, 130, 135, 138, 142, 142, 178, 181, 185, 222, 226, 247, 249, 284, 295, 295, 298, 306, 321, 329, 335, 337, 339, 364, 394, 441, 441, 444, 449, 488, 493, 495, 514, 520, 553, 579, 584, 594, 598, 601, 607, 613, 614, 617, 651, 666, 712, 722, 736], "ζ = 1/3*": [93, 94, 116, 117, 117, 118, 122, 122, 141, 144, 152, 154, 197, 197, 227, 231, 234, 238, 264, 266, 282, 289, 301, 304, 323, 325, 348, 352, 391, 391, 445, 452, 455, 455, 489, 490, 508, 508, 536, 536, 563, 568, 605, 608, 609, 622, 624, 633, 653, 655, 698, 700, 701, 704], "ζ = 1/2": [73, 95, 98, 111, 113, 119, 130, 132, 138, 143, 145, 168, 181, 195, 226, 235, 242, 243, 272, 277, 278, 280, 289, 314, 322, 337, 338, 357, 386, 393, 436, 449, 452, 457, 479, 496, 511, 520, 531, 540, 564, 595, 597, 603, 604, 615, 617, 636, 648, 654, 686, 701, 712, 713]}, "(0, 0, ζ)": {"ζ = 0": [0, 0, 0, 95, 95, 116, 132, 135, 135, 142, 176, 178, 178, 185, 221, 223, 247, 249, 283, 285, 295, 298, 306, 320, 326, 329, 335, 339, 364, 394, 441, 441, 442, 445, 493, 493, 497, 500, 514, 520, 579, 584, 594, 598, 607, 612, 614, 617, 650, 652, 659, 712, 722, 736], "ζ = 1/4*": [29, 29, 47, 81, 82, 112, 131, 132, 146, 147, 174, 174, 183, 190, 225, 227, 244, 246, 284, 286, 292, 295, 308, 323, 324, 330, 334, 338, 370, 391, 440, 441, 442, 444, 495, 497, 498, 503, 511, 517, 581, 586, 595, 595, 599, 602, 626, 629, 647, 650, 672, 710, 725, 736], "ζ = 1/2": [57, 57, 57, 57, 87, 87, 129, 129, 162, 162, 163, 163, 191, 191, 235, 235, 236, 236, 288, 288, 290, 290, 314, 314, 330, 330, 335, 335, 382, 382, 440, 440, 442, 442, 497, 497, 504, 504, 511, 511, 586, 586, 592, 592, 597, 597, 638, 638, 641, 641, 696, 696, 732, 732]}}, "density_of_states": {"bin_width_cm-1": 40, "percent_of_modes": [0, 2, 8, 10, 5, 4, 6, 8, 7, 4, 1, 7, 7, 4, 6, 10, 4, 5, 1]}, "mean_frequency_cm-1": 378, "mean_frequency_by_element_cm-1": {"In": 154, "Ga": 223, "Ir": 207, "O": 469}, "debye_temperature_of_the_mean_frequency_K": 725, "widest_gap_cm-1": 31, "branch_groups": [{"branches": 14, "range_cm-1": [0, 198], "kinetic_energy_percent": {"In": 39, "Ir": 29, "Ga": 19, "O": 13}}, {"branches": 4, "range_cm-1": [212, 254], "kinetic_energy_percent": {"O": 51, "Ga": 38}}, {"branches": 12, "range_cm-1": [260, 405], "kinetic_energy_percent": {"O": 78, "Ga": 12}}, {"branches": 4, "range_cm-1": [436, 459], "kinetic_energy_percent": {"O": 96}}, {"branches": 6, "range_cm-1": [476, 554], "kinetic_energy_percent": {"O": 91}}, {"branches": 14, "range_cm-1": [562, 736], "kinetic_energy_percent": {"O": 96}}], "zero_point_energy_meV_per_atom": 70.2, "vibrational_free_energy_meV_per_atom": {"50 K": 70, "100 K": 69, "200 K": 60, "298 K": 45, "600 K": -37, "1000 K": -201}, "vibrational_entropy_J_per_K_mol_atoms": {"50 K": 1.1, "100 K": 4.3, "200 K": 11.6, "298 K": 18.2, "600 K": 33.0, "1000 K": 45.1}, "isochoric_heat_capacity_J_per_K_mol_atoms": {"50 K": 2.6, "100 K": 7.1, "200 K": 14.3, "298 K": 18.5, "600 K": 23.0, "1000 K": 24.2}, "isochoric_specific_heat_at_298_K_J_per_g_K": 0.353, "mean_on_site_force_constant_N_per_m": {"In": 192, "Ga": 257, "Ir": 767, "O": 233}, "rms_displacement_along_one_axis_at_298_K_Å": {"In": 0.065, "Ga": 0.068, "Ir": 0.053, "O": 0.074}, "rms_displacement_along_one_axis_at_0_K_Å": {"In": 0.033, "Ga": 0.037, "Ir": 0.025, "O": 0.053}, "rms_displacement_by_axis_at_298_K_Å": {"In": {"c": 0.063, "perpendicular to c": 0.065}, "Ga": {"c": 0.081, "perpendicular to c": 0.06}, "Ir": {"c": 0.06, "perpendicular to c": 0.05}, "O": {"c": 0.079, "perpendicular to c": 0.072}}}, "structure": {"cell": {"a": 5.084, "c": 9.082}, "sites": [["In", "2b", 0, 0, 0], ["Ga", "2c", "1/3", "2/3", 0.25], ["Ir", "2d", "2/3", "1/3", 0.25], ["O", "12i", 0.0061, 0.359, 0.6349]], "relaxed_in": "r²SCAN", "starting_structure": "a calculated one from the Alexandria database"}, "ground_state": {"method": "r²SCAN", "program": "dft", "energy_above_hull_meV_per_atom": 49, "magnetic_order": "antiferromagnetic", "kind_of_order_is_decided_in_this_method": false}, "notes_on_the_results": {"notes": ["The optical frequencies at Γ are without the shift of the longitudinal modes, which takes none above the highest.", "The zone's boundary is listed only where a wave doubles the cell. The softest mode there has 42% of its kinetic energy on Ir, 22% on In, 20% on O and 16% on Ga, and moves the atoms mostly perpendicular to c.", "The forces are those of its calculated antiferromagnetic order at 0 K.", "The remaining notes are on the crystal's structure and ground state.", "The magnetic order is undecided, since the states that were compared may fill their orbitals differently.", "Without a U, the gap in r²SCAN of a compound with moments on an open d shell can be several times too narrow."]}, "run_times": {"this_property": ["r²SCAN single point, 134 runs (spin-polarised): from 31 s (36 atoms, 128 k-points) to 2.4 min (72 atoms, 4×4×4 k-mesh) on 16 vCPUs, summing to 3.0 h.", "PBEsol+U single point, 6 runs (36 atoms, 24 k-points, spin-polarised): 17 to 40 s each on 4 vCPUs (AMD EPYC), summing to 3.3 min.", "PBEsol+U single point, 2 runs (36 atoms, spin-polarised): 18 s (90 k-points) and 23 s (128 k-points) on 16 vCPUs (AMD EPYC).", "PBEsol+U search for the lowest filling of the orbitals (36 atoms, 12 k-points, spin-polarised, light settings): 15 s on 4 vCPUs (AMD EPYC).", "PBEsol+U relaxation (36 atoms, 54 k-points, spin-polarised, 6 steps): 34 s on 16 vCPUs (AMD EPYC).", "PBEsol+U single point with band energies, 3 runs (36 atoms, 90 k-points, spin-polarised): from 29 s (bands at 8 k-points) to 81 s (bands at 113 k-points) on 16 vCPUs (AMD EPYC), summing to 2.5 min.", "PBEsol+U DFPT permittivity and Born charges with their ground state (36 atoms, 90 k-points, further k-points of its own for the field's response, spin-polarised): 13 min on 16 vCPUs (AMD EPYC).", "phonopy, phonon spectrum and thermal properties from given force constants (18 atoms): 5 s on 4 vCPUs (AMD EPYC).", "phonopy, phonon density of states from given force constants (18 atoms): 3 s on 4 vCPUs (AMD EPYC).", "phonopy, phonon dispersion from given force constants (18 atoms): 2 s on 4 vCPUs (AMD EPYC).", "Together these used 53 vCPU-hours."]}}